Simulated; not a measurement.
{"formula": "Na3MnTi2S6", "space_group": "P-1", "property": "a calculation that gave no result", "of": {"calculation": "a fit to the energies of spin orders", "settings": {"transition": "Néel"}}, "method": {"name": "a fit to the energies of spin orders, for the crystal as relaxed in r²SCAN", "program": "The DFT code for the ground state"}, "notes": ["The remaining notes are on the crystal's structure and ground state.", "r²SCAN can choose the wrong magnetic order, or give one to a crystal that really has none."], "caution": "The crystal's structure or ground state is in some doubt; see the notes after the results.", "structure": {"cell": {"a": 6.281, "b": 6.283, "c": 6.872, "alpha": 81.47, "beta": 72.14, "gamma": 60.44}, "sites": [["Na", "1a", 0, 0, 0], ["Na", "2i", 0.3467, 0.3224, 0.9976], ["Mn", "1f", 0.5, 0, 0.5], ["Ti", "2i", 0.1559, 0.6538, 0.4996], ["S", "2i", 0.0814, 0.345, 0.7214], ["S", "2i", 0.2237, 0.0031, 0.2943], ["S", "2i", 0.4335, 0.6557, 0.706]], "relaxed_in": "r²SCAN", "starting_structure": "a calculated one from the Alexandria database"}, "ground_state": {"method": "r²SCAN", "program": "dft", "energy_above_hull_meV_per_atom": 0, "magnetic_order": "antiferromagnetic"}, "notes_on_the_results": {"notes": ["The calculation in r²SCAN gave no ordering temperature. The couplings were to be fitted to the energies of collinear orders. 13 runs were made, in cells of up to 48 atoms, of which 6 are left out, for moments that changed their sizes or directions. The k-meshes have 24 to 48 points. That leaves too few to fix the couplings, so there are no values. Spins that turn over or change size with their order don't follow a Heisenberg model.", "The remaining notes are on the crystal's structure and ground state.", "The crystal's relaxation began in space group C2/m with 12 atoms in the primitive cell, and didn't keep that symmetry.", "Without a U, the gap in r²SCAN of a compound with moments on an open d shell can be several times too narrow."]}, "run_times": {"this_calculation": ["r²SCAN single point, 13 runs (spin-polarised): from 16 s to 74 s (both of those: 24 atoms, 48 k-points) on 16 vCPUs (Intel Xeon), summing to 10 min."]}}